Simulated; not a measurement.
{"formula": "K2ZrSi3O9·H2O", "space_group": "P2_12_12_1", "property": "relaxed structure and formation energy", "method": {"name": "r²SCAN", "program": "dft", "known_error": "On oxides and halides in our tests, it missed measured formation enthalpies by 0.07 eV per atom and volumes by 1% on average. Its competing phases and elements may have used any of our builds. Put on one zero, their energies agreed within 0.13 meV per atom in nine of ten, but about one magnetic run in fifty ended in another state."}, "notes": ["A learned potential took the relaxation's first steps, and DFT finished it. No distortion of lower symmetry was looked for, except any that an order of spins or orbitals brings, so the crystal may be unstable against one.", "The hull is built from a list of measured and predicted phases of these elements, in the same method. Most of those were relaxed by a learned potential and then loosely by DFT, which in a few left the potential's cell as it was.", "In our tests the cohesive energies of 22 transition metals missed by 0.4 eV per atom on average, and a compound carries its elements' errors in proportion.", "A label such as K1 counts that element's sites, in the structure's order.", "Our list of phases has no other structure of this formula, so none was compared.", "The gap in r²SCAN is typically 20 to 30% too narrow, by our tests."], "values": {"formation_energy_eV_per_atom": -2.73, "energy_above_hull_meV_per_atom": 0, "cohesive_energy_eV_per_atom": 5.76, "band_gap_eV": 5.73, "gap_is_direct": false, "least_direct_gap_eV": 5.78, "density_g_per_cm3": 2.8, "volume_Å3_per_atom": 13.67, "magnetic_order": "none", "dimensions_of_bonding": 3, "is_polar": false, "nearest_neighbours_Å": {"H–O": 0.98, "Si–O": 1.6, "Zr–O": 2.05, "K–O": 2.7}, "neighbours": {"K1": "9 O at 2.70 to 3.49 Å and 1 Si at 3.48 Å [3 more O at 3.79 to 3.86 Å]", "K2": "9 O at 2.83 to 3.36 Å [2 more O at 3.81 to 3.92 Å]", "Zr": "6 O at 2.05 to 2.13 Å [ZrO₆ octahedron, angles 83 to 95°]", "H1": "1 O at 0.98 Å, facing 1 O at 1.81 Å (O–H···O 169°)", "H2": "1 O at 0.99 Å, facing 1 O at 1.74 Å (O–H···O 179°)", "Si1, Si2 and Si3": "4 O at 1.60 to 1.65 Å [SiO₄ tetrahedron, angles 102 to 114°]", "O1": "1 Si at 1.61 Å, 1 Zr at 2.11 Å (Si–O–Zr 137°) and 3 K (2 at 2.94 and 1 at 3.39 Å)", "O2": "2 Si at 1.65 Å (126° apart) and 1 K at 2.83 Å", "O3, O5 and O10": "1 Si at 1.60 to 1.62 Å, 1 Zr at 2.05 to 2.13 Å (Si–O–Zr 126 to 137°) and 1 K at 2.89 to 3.13 Å", "O4": "1 Si at 1.61 Å, 1 Zr at 2.09 Å (Si–O–Zr 137°) and 2 K at 2.84 and 2.85 Å", "O6": "2 H at 0.98 and 0.99 Å (104° apart) and 2 K at 2.70 and 2.85 Å (K–O–K 99°)", "O7 and O8": "2 Si at 1.64 to 1.65 Å (128 to 132° apart) and 2 K (1 at 2.99 and 1 at 3.36 to 3.49 Å)", "O9": "1 Si at 1.60 Å, 1 Zr at 2.08 Å (Si–O–Zr 139°) and 2 K at 2.95 and 3.31 Å"}, "shortest_distances_of_other_pairs_Å": {"Si–Si": 2.94, "Zr–Si": 3.34, "K–Zr": 3.64}, "lowest_mixture_of_other_formulas": [{"formula": "K2ZrSi3O9", "space_group": "P6_3/m", "share_of_atoms": 0.833, "formation_energy_eV_per_atom": -3.062, "structure_is_from": "the Materials Project"}, {"formula": "H2O", "space_group": "Cmc2_1", "share_of_atoms": 0.167, "formation_energy_eV_per_atom": -1.045, "structure_is_from": "the Materials Project"}], "energy_above_that_mixture_meV_per_atom": -4}, "measured": ["Measured: density 2.79 g/cm³ (umbite, single crystal)."], "structure": {"cell": {"a": 7.187, "b": 10.27, "c": 13.339}, "sites": [["K", "4a", 0.134, 0.2183, 0.3682], ["K", "4a", 0.2155, 0.072, 0.0778], ["Zr", "4a", 0.2387, 0.5507, 0.2922], ["H", "4a", 0.0394, 0.1545, 0.6193], ["H", "4a", 0.1709, 0.2683, 0.593], ["Si", "4a", -0.0006, 0.177, 0.8282], ["Si", "4a", 0.0875, 0.865, 0.3344], ["Si", "4a", 0.2275, 0.4693, 0.0498], ["O", "4a", 0.0066, 0.9463, 0.2409], ["O", "4a", 0.0131, 0.414, 0.0609], ["O", "4a", 0.0365, 0.3302, 0.8157], ["O", "4a", 0.0638, 0.7107, 0.3166], ["O", "4a", 0.097, 0.616, 0.7702], ["O", "4a", 0.1289, 0.1828, 0.5684], ["O", "4a", 0.1372, 0.656, 0.575], ["O", "4a", 0.1931, 0.0993, 0.8549], ["O", "4a", 0.226, 0.4824, 0.4387], ["O", "4a", 0.2459, 0.4196, 0.6347]], "relaxed_in": "r²SCAN", "before_relaxation": {"source": "a calculated one from the Materials Project", "space_group": "P2_12_12_1", "cell": {"a": 7.292, "b": 10.444, "c": 13.509}, "sites": [["K", "4a", 0.1408, 0.2185, 0.3685], ["K", "4a", 0.2217, 0.0707, 0.0776], ["Zr", "4a", 0.2399, 0.5524, 0.2929], ["H", "4a", 0.0407, 0.1571, 0.6197], ["H", "4a", 0.1708, 0.2711, 0.5915], ["Si", "4a", 0.0051, 0.1731, 0.8259], ["Si", "4a", 0.0828, 0.8636, 0.3326], ["Si", "4a", 0.2296, 0.4687, 0.0516], ["O", "4a", 0.0004, 0.9435, 0.2394], ["O", "4a", 0.0178, 0.4107, 0.0628], ["O", "4a", 0.0388, 0.3257, 0.8135], ["O", "4a", 0.062, 0.71, 0.3152], ["O", "4a", 0.0885, 0.611, 0.7724], ["O", "4a", 0.1258, 0.1864, 0.5669], ["O", "4a", 0.1307, 0.6526, 0.5776], ["O", "4a", 0.1997, 0.0982, 0.853], ["O", "4a", 0.2279, 0.4867, 0.4395], ["O", "4a", 0.2463, 0.4186, 0.6345]]}}, "notes_on_the_results": {"notes": ["Through its 6 O, Zr shares corners with 6 Si. Through its 4 O, each Si shares corners with 2 Zr and 2 Si (Si–O–Si 126 to 132°). That count leaves out K.", "The formation energy is relative to bcc K, ω-Zr (lower in r²SCAN than its usual form), H₂ molecules, diamond Si and O₂ molecules.", "The relaxed crystal is itself among the listed phases, one from the Materials Project, and the Materials Project or the COD lists a sample in its space group.", "No moments survive from a start with parallel spins.", "The band gap is indirect, from a point near k = (0.47, 0, 0) to Γ. The least direct gap lies at Γ. Here k is in the reciprocal axes of the conventional cell."]}, "run_times": {"relaxation_and_ground_state": ["The learned potential PET-MAD, first guess at the structure, which DFT may not use (72 atoms): 24 s on 4 vCPUs (AMD EPYC).", "r²SCAN single point, 2 runs (72 atoms): 17 s (12 k-points, spin-polarised) and 37 s (54 k-points) on 16 vCPUs (AMD EPYC).", "r²SCAN relaxation (72 atoms, 12 k-points, 5 steps): 26 s on 16 vCPUs (AMD EPYC).", "r²SCAN single point with band energies, 2 runs (72 atoms, 12 k-points): 40 s (bands at 20 k-points) and 59 s (bands at 49 k-points) on 16 vCPUs (AMD EPYC).", "Together these used 49 vCPU-minutes."]}}